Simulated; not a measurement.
{"formula": "KCr4O8", "space_group": "I4/m", "property": "surface energy and work function", "of": {"face": "(1 1 0)", "termination": "half a plane of K, with O at 0.33 Å beneath it as cut"}, "method": {"name": "r²SCAN on a slab", "program": "dft", "known_error": "In our r²SCAN tests on four faces of Fe and Ni, work functions were 0.25 to 1.0 eV too low, and Fe's mean surface energy matched measurement; other magnets' are untested."}, "notes": ["The slab was started in the crystal's magnetic order, and no other was tried at the face.", "The surface stress is rough: in our test on one face of a metal, it went from 0.8 to 1.9 N/m with the mesh and the thickness.", "The moments are sizes, for each element's outermost atoms, however deep those lie. Each is within a sphere whose radius is about 0.4 of its atom's shortest bond, so a change in that bond at the face changes the value by that alone.", "The cut leaves half of one plane on each side, and a face that ends in a whole plane can have very different values.", "The cut breaks 29.6 K–O (2.88 to 3.31 Å) and 9.9 Cr–O (1.92 Å) bonds per nm², for the two new faces together.", "The slab's atoms weren't shaken in DFT, so any distortion that orders the orbitals at the face may have been missed. In our tests with a U on six faces whose ions have a choice of orbitals, shaking lowered two surface energies, by 12 and 23%.", "The slab is bare and stoichiometric. A learned potential (PET-OMat) chose its cut and starting positions, from which r²SCAN relaxed it. A reconstruction may have been missed, and no other thickness was tried.", "The remaining notes are on the crystal's structure and ground state.", "Without a U, r²SCAN can turn an insulating oxide or halide with moments into a metal.", "r²SCAN can give a metal moments that are too large, or that the real one lacks, and can choose the wrong order."], "caution": "Some of these results are doubtful; see the notes after them.", "structure": {"cell": {"a": 9.745, "c": 2.937}, "sites": [["K", "2a", 0, 0, 0], ["Cr", "8h", 0.1523, 0.3362, 0], ["O", "8h", 0.0398, 0.6627, 0], ["O", "8h", 0.2977, 0.6541, 0]], "relaxed_in": "r²SCAN", "starting_structure": "a calculated one from the Materials Project", "slab": {"atoms": 52, "thickness_A": 13.8, "surface_cell": {"a": 5.87, "b": 7.05, "gamma": 78.0}}}, "values": {"surface_energy_J_per_m2": 0.93, "work_function_eV": 4.14, "tensile_surface_stress_averaged_over_directions_N_per_m": 2.1, "outer_atoms_move_out_from_slab_middle_A": {"K": -0.31}, "moment_within_spheres_of_topmost_atoms_μB": {"Cr": 1.7}, "their_moment_within_spheres_in_the_crystal_μB": {"Cr": 1.94}}, "ground_state": {"method": "r²SCAN", "program": "dft", "energy_above_hull_meV_per_atom": 0, "magnetic_order": "ferromagnetic"}, "notes_on_the_results": {"notes": ["In r²SCAN+U (U = 1 eV on Cr) the crystal is a metal. Here it's relaxed and cut without the U, which our slabs keep only for closed shells, or for magnets with a clear gap. The slab's d or f electrons may still have settled in other orbitals than the crystal's, which isn't checked directly."]}, "run_times": {"this_property": ["The learned potential PET-OMat, first guess at the structure, which DFT may not use (13 atoms): 10 s on 4 vCPUs (AMD EPYC).", "The learned potential PET-OMat, screening and relaxations of candidate slabs, 4 runs: from 1.9 min (at most 96 atoms, 1 face) to 4.4 min (at most 96 atoms, 13 faces) on 16 vCPUs (AMD EPYC), summing to 12 min.", "r²SCAN relaxation in a fixed cell, 3 runs (spin-polarised, cell with vacuum): from 2.3 min (91 atoms, 16 k-points, 12 steps) to 5.7 min (78 atoms, 28 k-points, 8 steps) on 16 vCPUs (AMD EPYC), summing to 11 min.", "r²SCAN single point, 6 runs (spin-polarised): from 68 s (13 atoms, 1,620 k-points) to 6.1 min (78 atoms, 60 k-points, cell with vacuum) on 16 vCPUs (AMD EPYC), summing to 17 min.", "Together these used 10 vCPU-hours.", "These runs were for 3 cuts of its faces together."]}}